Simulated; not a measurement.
{"formula": "La(SeO3)F", "space_group": "P-1", "property": "effective masses", "method": {"name": "r²SCAN without spin–orbit coupling or phonons, as the bare bands' conductivity masses, averaged over each edge's carriers at 300 K", "program": "The DFT code and BoltzTraP2 26.3.1", "known_error": "In our tests against HSE06 with spin–orbit coupling, r²SCAN's mean masses were 8% off for the electrons of 12 semiconductors and 13% off for the holes of nine, which were mostly too light."}, "notes": ["A carrier's mass is the harmonic mean over directions.", "The distance to the next band is the least at one k-point, among the states within 0.1 eV of the edge.", "Coordinates of k are in the reciprocal axes of the conventional cell.", "The remaining notes are on the crystal's structure and ground state.", "The gap in r²SCAN is typically 20 to 30% too narrow, by our tests."], "caution": "Some of these results are doubtful; see the notes after them.", "structure": {"cell": {"a": 4.672, "b": 6.799, "c": 7.368, "alpha": 92.66, "beta": 94.56, "gamma": 97.56}, "sites": [["La", "2i", 0.0498, 0.1484, 0.2588], ["Se", "2i", 0.1853, 0.3485, 0.777], ["O", "2i", 0.0375, 0.1845, 0.9262], ["O", "2i", 0.071, 0.5047, 0.2613], ["O", "2i", 0.1242, 0.1807, 0.5913], ["F", "2i", 0.4491, 0.8288, 0.7566]], "relaxed_in": "r²SCAN", "starting_structure": "a guess, made by putting other elements into another crystal's structure, and relaxing or resizing it with learned potentials"}, "values": {"electron_mass_mₑ": 2.1, "electron_masses_by_direction_mₑ": {"at 6° from [111]": 0.83, "at 14° from a": 5.1, "at 8° from [01−1]": 26}, "electron_density_of_states_mass_mₑ": 4.5, "effective_density_of_conduction_states_at_300_K_per_cm3": 2.4e+20, "conduction_bottom_at": "zone-boundary point k = (0.5, 0, −0.5)", "distance_to_the_next_conduction_band_eV": 0.13, "hole_mass_mₑ": 3.0, "hole_masses_by_direction_mₑ": {"at 4° from a": 1.4, "at 4° from b": 4.5, "at 2° from the normal to the ab plane": 16}, "hole_density_of_states_mass_mₑ": 5.0, "effective_density_of_valence_states_at_300_K_per_cm3": 2.8e+20, "valence_top_at": "near k = (−0.47, 0.13, 0.21)", "distance_to_the_next_valence_band_eV": 0.04}, "ground_state": {"method": "r²SCAN", "program": "dft", "energy_above_hull_meV_per_atom": 57, "magnetic_order": "none"}, "notes_on_the_results": {"notes": ["HSE06 puts the conduction bottom near k = (−0.49, 0.09, 0.37), so the electrons' masses may differ from these.", "HSE06 puts the valence top near k = (−0.49, 0.09, 0.37), so the holes' masses may differ from these.", "The remaining notes are on the crystal's structure and ground state.", "Another structure of this formula, one from the Materials Project in space group P2_1/c, lies 53 meV per atom below the crystal."]}, "run_times": {"this_property": ["r²SCAN single point with band energies, 5 runs (12 atoms, 40 k-points): from 9 s (bands at 121 k-points) to 16 s (bands at 320 k-points) on 16 vCPUs (AMD EPYC), summing to 60 s.", "r²SCAN single point with band energies (12 atoms, 40 k-points, bands at 1 k-point): 7 s on 4 vCPUs (AMD EPYC).", "BoltzTraP2, band interpolation and Boltzmann transport (12 atoms, 5 bands, 645 irreducible k-points): 11 s on 4 vCPUs (AMD EPYC).", "Together these used 17 vCPU-minutes."]}}